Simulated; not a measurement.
{"formula": "Sr2NiF7", "space_group": "P2_1/c", "property": "Bader charges", "method": {"name": "r²SCAN+U (U = 2.4 eV on Ni), with Bader's analysis of the density", "program": "our DFT code", "known_error": "In our tests on over 100 crystals, our DFT code's and VASP's mean charges of an element differed by 0.01 e in the median, and by about 0.3 e at most, in perchlorates, where our DFT code's match a calculation with all the electrons."}, "notes": ["Sites are numbered by element in the order of the structure's list, and are given only where an element's atoms differ by 0.05 e or more.", "A Bader charge is not an oxidation state: in a salt it's usually smaller, and in an alloy it also counts how the atoms share the space.", "Our own script averages the atoms' charges, and gives any maximum of the density on a bond between two like atoms of a non-metal or metalloid to those atoms.", "The remaining notes are on the crystal's structure and ground state.", "In our tests on five chlorides and bromides, the gap in r²SCAN with a U was up to 1.5 eV too narrow. We have tested no fluoride, whose gap may be several eV too narrow.", "r²SCAN+U can choose the wrong magnetic order, or give one to a crystal that really has none."], "caution": "The crystal's structure or ground state is in some doubt; see the notes after the results.", "structure": {"cell": {"a": 5.413, "b": 10.759, "c": 9.25, "beta": 92.78}, "sites": [["Sr", "4e", 0.2359, 0.0643, 0.1385], ["Sr", "4e", 0.2277, 0.6699, 0.0317], ["Ni", "4e", 0.2995, 0.1362, 0.7062], ["F", "4e", 0.0585, 0.2441, 0.7567], ["F", "4e", 0.0394, 0.4928, 0.1627], ["F", "4e", 0.1326, 0.6189, 0.5022], ["F", "4e", 0.2537, 0.1919, 0.5237], ["F", "4e", 0.3744, 0.0807, 0.8858], ["F", "4e", 0.4682, 0.5281, 0.858], ["F", "4e", 0.4524, 0.7271, 0.2678]], "relaxed_in": "r²SCAN+U (U = 2.4 eV on Ni)", "starting_structure": "a guess, made by putting other elements into another crystal's structure, and relaxing or resizing it with learned potentials"}, "values": {"mean_charges_e": {"Sr": 1.74, "Ni": 1.72, "F": -0.74}, "charges_of_unlike_sites_e": {"F1": -0.7, "F2": -0.8, "F3": -0.84, "F4": -0.68, "F5": -0.69, "F6": -0.72, "F7": -0.79}, "mean_basin_volumes_Å3": {"Sr": 16.3, "Ni": 7.0, "F": 13.6}}, "ground_state": {"method": "r²SCAN+U", "program": "our DFT code", "energy_above_hull_meV_per_atom": 1, "magnetic_order": "ferromagnetic", "kind_of_order_is_decided_in_this_method": false}, "notes_on_the_results": {"notes": ["The remaining notes are on the crystal's structure and ground state.", "The crystal's relaxation moved far from the starting structure.", "The magnetic order is undecided, since the lowest states are too close to rank with confidence."]}, "run_times": {"this_property": ["Our DFT code, r²SCAN+U single point with Bader charges (40 atoms, 72 k-points, spin-polarised): 1.9 min on 16 vCPUs (AMD EPYC)."]}}